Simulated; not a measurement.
{"film": "amorphous In–Zn oxide (In:Zn = 5:1)", "defect": "an oxygen vacancy", "method": "Plane-wave PAW DFT in VASP 6.6.1, with the potentials In_d, Ga_d_GW, Zn, O and H, at 450 eV, in a periodic amorphous cell of about 72 metal atoms, made self-consistent at the one k-point (¼, ¼, ¼). Each run begins with a rough one in PBEsol, which in a charged cell gives a BRMIX warning, as it starts from neutral atoms. Every run is a single point at a structure that r²SCAN relaxed in our DFT code, in a cell that a learned potential had quenched. A defect's structure is a minimum from a search about one site. It needn't be the lowest there, nor its charge the stable one. The cell has one defect for about 100 O, and a uniform background cancels any charge. Its O are matched to the perfect film's by the least movement, which also names any vacant site, and a distance from the defect is from the nearest of that site and its H. r²SCAN and LAK are meta-GGAs, and HSE06 is a screened hybrid. A shift is a core electron's binding energy, as XPS sees it, less its element's mean in the perfect cell. An initial-state shift has no hole, and is that of the depth of r²SCAN's 1s level, for the metals too. A shift with the hole comes from the cost in total energy of taking an electron from one atom's O 1s, In 3d, Ga 2p or Zn 2p shell and out of the cell, while the valence electrons relax, without spin, and the atoms and the other core electrons are held. That cost less the 1s level's depth is set against its mean over eight O, or two atoms of that metal, drawn at random from the perfect cell, and the difference is added to the initial-state shift. A defect's cell is aligned with the perfect one on the levels of the half of the atoms that lie furthest from the defect. The atoms described are any hydroxyl's O, the nearest metal to any H on metal and, where electrons are trapped, the nearby metal or pair of metals whose spheres gain most s electrons in r²SCAN. Beside an H, those must also match the metals that hold the electrons in our DFT code. If that leaves no O or no metal, the most changed one is added, which is that within 4 Å whose 1s level the defect moves most, up or down. In, Ga and Zn count as bonded to O within 2.65, 2.35 and 2.5 Å, and to H within 2.45, 2.2 and 2.25, and H to O within 1.3.", "film's_making": "The film is modelled by 7 cubic, periodic and stoichiometric cells of 174 atoms, with no surface and no hydrogen of their own. A learned potential cooled each from a melt, at 30 K/ps from 1,900 to 700 K, at no pressure. Most compositions were cooled more slowly, but those like this one then tend to crystallise. 1 more of this film's cells was dropped for beginning to crystallise. r²SCAN relaxed the cells to zero pressure, though a cube keeps a shear stress of about 1 GPa, and aged them: it put a vacancy (neutral, and +2) or a proton at each O, or a hydride beside each metal atom, relaxed, undid that and relaxed again, and kept any form that was over 0.04 eV lower with no O–O or metal–metal bond. A wider search can still find lower ones. A sputtered or ALD film isn't made so, and its structure may differ.", "known_errors": "An initial-state shift can have the wrong sign beside a defect: in our first 450 or so defects, r²SCAN's hole added 0.4 to 1.0 eV at a hydroxyl, and took 0.3 to 1.0 eV from a metal with trapped electrons, 0.2 ± 0.1 from a hydride's metal and 0.1 ± 0.2 from an O beside a vacancy. Beside a charged defect that was alone, with no free carriers, the shifts would be roughly 0.2 eV higher for each positive charge and lower for each negative one, which can be 100% of them, and that isn't added. The few drawn atoms leave the zero of the shifts with a hole unsure by about 0.04 eV, or 8% of a shift of 0.5 eV. In five defects' cells, a cutoff of 600 eV or four k-points moved r²SCAN's shifts by at most 0.01 eV, or 2% of their mean size. Between gases, such shifts were within about 5% of those of PySCF with all electrons, though each metal had only two or three gases. No larger cell was tried, and no second code has repeated a film.", "lab_check": "Against hydroxyls' measured O 1s shifts in eight crystalline hydroxides and oxyhydroxides, r²SCAN's were 14% (0.16 eV) off on average, mostly too small, which passes our bar of 25%. LAK's and HSE06's were 12% off. In amorphous InGaZnO₄, ZnGa₂O₄ and ZnAl₂O₄, seven separations of O 1s from a metal's line, less the same in that metal's own oxide, were 92% (0.23 eV) off in r²SCAN, which misses that bar, though the sources themselves scatter by 0.1 to 0.3 eV. The shifts of metal–metal bonds in GaSe and InSe had the right sign and were 33% too small, but are too few for a test. No shift at a vacancy or a hydride was checked.", "series": "XPS shifts: oxygen vacancies in amorphous In–Zn oxide (In:Zn = 5:1)", "cell": {"name": "cell 4, site 123", "atoms_with_no_defect": "In60 Zn12 O102", "side_Å": 13.25, "film's_density_g/cm³": 6.63}, "charge": "0", "metals_about_the_vacant_site_in_the_perfect_film": "In4", "atoms_within_4_Å_of_the_defect_or_described_below,_by_their_numbers_in_this_cell,_xyz_in_Å": "the vacant site: 0.00 0.00 0.00; In 34: 1.45 -0.41 1.16; In 53: -0.29 1.83 0.58; In 47: -0.95 -0.52 -2.00; O 77: -1.68 1.38 -1.04; In 58: -1.82 -1.10 1.19; O 88: 0.28 -2.07 1.66; O 156: -1.31 0.71 2.25; O 134: -2.36 -1.44 -0.75; O 85: 2.73 -0.95 -0.42; O 86: 0.21 -2.22 -2.37; O 138: 1.77 1.20 2.49; O 164: 0.19 0.83 -3.21; O 153: 0.64 3.27 -0.92; In 30: -0.77 2.64 -2.60; In 45: 2.29 -2.44 -1.87", "about_this_form": ["In r²SCAN this form's highest filled level lies over the conduction edge or within 0.3 eV of it, so in a larger cell the band may take its electrons."], "atoms": [{"line": "O 1s of atom 77", "is": "the most changed O within 4 Å", "neighbours_(and_how_many_O_each_metal_has)": "In at 2.17 Å (6 O), In at 2.18 Å (4 O), In at 2.21 Å (6 O), In at 2.25 Å (5 O)", "from_the_defect_Å": 2.41, "in_the_perfect_film": "In at 2.10 Å (6 O), In at 2.15 Å (5 O), In at 2.15 Å (6 O), In at 2.34 Å (6 O)", "moved_from_there_Å": 0.22, "initial-state_shift_in_r²SCAN_eV": 0.62, "of_which_the_change_from_the_perfect_film_eV": 0.41, "shift_with_the_hole_eV": {"r²SCAN": 0.38, "LAK": 0.35, "HSE06": 0.37}}, {"line": "In 3d of atom 53", "is": "a metal with a share of the trapped electrons", "neighbours": "O at 2.14, 2.18, 2.26 and 2.28 Å; nearest metal In at 2.90 Å", "from_the_defect_Å": 1.95, "in_the_perfect_film": "O at 2.11, 2.13, 2.15, 2.19 and 2.28 Å; nearest metal In at 3.26 Å", "moved_from_there_Å": 0.35, "s_electrons_gained_in_r²SCAN": 0.1, "initial-state_shift_in_r²SCAN_eV": 0.66, "of_which_the_change_from_the_perfect_film_eV": 0.14, "shift_with_the_hole_eV": {"r²SCAN": -0.1, "LAK": -0.12, "HSE06": -0.16}}, {"line": "In 3d of atom 34", "is": "a metal with a share of the trapped electrons", "neighbours": "O at 2.09, 2.10, 2.12 and 2.22 Å; nearest metal In at 2.90 Å", "from_the_defect_Å": 1.9, "in_the_perfect_film": "O at 2.07, 2.08, 2.08, 2.10 and 2.15 Å; nearest metal In at 3.19 Å", "moved_from_there_Å": 0.22, "s_electrons_gained_in_r²SCAN": 0.07, "initial-state_shift_in_r²SCAN_eV": 0.25, "of_which_the_change_from_the_perfect_film_eV": 0.47, "shift_with_the_hole_eV": {"r²SCAN": -0.38, "LAK": -0.48, "HSE06": -0.43}}], "other_atoms_within_4_Å": {"columns": "the atom (and its neighbours), its distance from the defect in Å, its initial-state shift in r²SCAN, and the change in that from the perfect film, in eV", "rows": ["In 47 (5 O, was 6 O) 2.28 0.38 0.51", "In 58 (5 O) 2.44 0.25 0.22", "O 88 (In4) 2.67 0.08 0.17", "O 156 (In4) 2.70 0.10 0.12", "O 134 (In3) 2.87 0.15 0.38", "O 85 (In3Zn) 2.93 0.27 0.01", "O 86 (In4) 3.25 0.15 0.14", "O 138 (In3) 3.28 0.09 -0.04", "O 164 (In3Zn) 3.32 0.04 0.13", "O 153 (In4) 3.46 0.19 -0.10", "In 30 (6 O) 3.78 -0.37 0.13", "In 45 (6 O) 3.83 -0.15 -0.05"]}, "initial-state_shifts_in_r²SCAN_of_the_cell's_101_O": {"mean_change_from_the_perfect_film_of_the_9_within_4_Å_eV": 0.13, "greatest_eV": {"here": 0.84, "at_the_same_sites_in_the_perfect_film": 0.88}, "number_over_+0.8_eV": {"here": 1, "at_the_same_sites_in_the_perfect_film": 1}}, "mean_seconds_for_one_hole_on_16_vCPUs,_with_the_last_two_starting_from_r²SCAN's_orbitals": {"the start in PBEsol": 272, "r²SCAN": 374, "LAK": 557, "HSE06": 2670}, "run_times": ["r²SCAN ground state, with core levels and field gradients, in VASP, 2 runs (173 to 174 atoms): 490 to 573 s each on 16 vCPUs (Intel Xeon).", "single points with a core hole in r²SCAN, then LAK, then HSE06, in VASP, 3 runs (173 atoms): 3,127 to 4,285 s each on 16 vCPUs (AMD EPYC).", "LAK ground state, with core levels and field gradients, in VASP (173 atoms): 922 s on 16 vCPUs (AMD EPYC).", "HSE06 ground state, with core levels and field gradients, in VASP (173 atoms): 1,985 s on 16 vCPUs (Intel Xeon)."]}